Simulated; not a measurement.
{"title": "On ZnF₂(110) with one added ZnF₂ unit, AlCl(CH₃)₂ hands one CH₃ to one Zn atom, and leaves with one of the surface's halogen atoms", "sort": "barrier of a ligand exchange", "process": "A model of a step in thermal atomic layer etching. Materials and reagents are varied systematically, so this pair needn't be a known or workable etch.", "equation": "F* + AlCl(CH₃)₂ → CH₃* + AlFCl(CH₃)", "notation": "A star marks what is bound to the surface. Each gas is the one written molecule, though some would condense or form dimers, as those of Al and Ga do strongly.", "surface": "ZnF₂(110) with one added ZnF₂ unit. The reacting atom is the added Zn. It starts with 5 F as neighbours, of which no F is terminal. Only paths that hand the ligand to that atom were searched.", "series": [{"series": "On fluorides and fluorinated surfaces, AlCl(CH₃)₂ hands one CH₃ to a metal atom, and leaves with one of the surface's halogen atoms", "what_changes": "the surface", "here": "ZnF₂(110) with one added ZnF₂ unit"}, {"series": "On surfaces of ZnF₂, AlCl(CH₃)₂ hands one CH₃ to a metal atom, and leaves with one of the surface's halogen atoms", "what_changes": "the face or the site", "here": "ZnF₂(110) with one added ZnF₂ unit"}, {"series": "On ZnF₂(110) with one added ZnF₂ unit, a reagent hands one CH₃ to one Zn atom, and leaves with one of the surface's halogen atoms", "what_changes": "the reagent", "here": "AlCl(CH₃)₂"}, {"series": "On ZnF₂(110) with one added ZnF₂ unit, a compound of Al hands one CH₃ to one Zn atom, and leaves with one of the surface's halogen atoms", "what_changes": "the ligands that stay", "here": "AlCl(CH₃)₂"}, {"series": "On ZnF₂(110) with one added ZnF₂ unit, AlCl(CH₃)₂ hands one CH₃ after another to one Zn atom", "what_changes": "the number that the atom has already", "here": 0}], "method": {"slab": "The slab was cut from the crystal, at r²SCAN+rVV10's lattice, as a stoichiometric and nonpolar one whose ending the learned potential PET-MAD chose. Both its sides were relaxed in r²SCAN+rVV10 before its lowest atoms were held. One formula unit was then put on top, in the lowest place that the potential found, as a model of a rough surface. For this record DFT relaxed all but the 40 held atoms of the slab's 147 (Zn₄₉F₉₈), in a periodic cell of 13.24 by 14.13 Å at 62° (1.65 nm²) that is 25 Å high.", "dft": "Plane-wave PAW DFT, with a cutoff of 570 eV (around which the plane waves fade out), the Γ point alone, Gaussian smearing of 0.02 eV and a dipole correction. Each gas is one molecule in a box, at the same cutoff. Structures were converged on r²SCAN+rVV10's own forces, to 0.03 eV/Å unless a doubt says otherwise, by our optimiser, in which a learned potential only chooses the next point. Each energy is then a single point with a search for lower electronic states, magnetic ones included. The values in HSE06-D3(BJ), rev-vdW-DF2, RPBE and ωB97M-V are such single points on r²SCAN+rVV10's structures, and not those methods' own minima or saddles. RPBE has no dispersion term, so can put a state that dispersion binds, as it does a large adsorbed molecule, far too high.", "search": "Paths were searched with the potential PET-MAD (PET-MAD-S 1.6, learned from r²SCAN without spin), with D3(BJ) added. From 32 choices of reacting atoms it relaxed 217 poses with the bonds half made, tried to climb from 42 of them to saddles, and drove the bonds from 20 other starts, and found 21 paths, repeats included. The choices were of these sorts: Al goes to a bridging F of the same Zn atom; Al goes to a bridging F that isn't bonded to that Zn atom. 4 of the lowest paths were then tried in the DFT run that was kept. Each saddle has a negative curvature in DFT, and was followed down on both sides. A lower path, or another reaction altogether, may exist. Any barrier between the gas and the path's start wasn't searched for in DFT. Where a path's products lie above its saddle, it was ranked mostly by their energy in the potential. The potential also searched for deeper bound states, from about 30 starts in which the ligand had already passed.", "zero_point_terms": "They are harmonic, from the vibrations of 9 atoms at and around the reacting bonds, with all the others held. None is given for a value whose free molecule isn't wholly among those atoms.", "warnings": "The optimiser's points go through the program's interface for dynamics, which can warn of a trajectory's energy whenever the search jumps to an unrelated structure. A real change of electronic state at a given structure shows against its single point, and is then listed as a doubt."}, "known_errors": ["This sort missed our check against the temperatures at which chlorosilanes begin to exchange Cl for F on fluoride powders, which tests only an order. Over 14 cases, the path's highest point over the free reagent in r²SCAN+rVV10 put 16 of 22 like pairs (73%) in the measured order, where the mark was 75% and chance gives 50%. No other reagent or sort of surface was tested. Si(CH₃)₄, which doesn't react, lay above SiCl₄ on 5 of the 5 fluorides that have both values, where the mark was 5 of 6. No single step's measured barrier was found.", "A search with twice the effort and another seed led DFT to a highest saddle or a product over 0.1 eV lower in 8 of 28 repeated cases (by up to 1.19 eV), and to another sort of outcome in 3. On bare oxides alone, it found a lower one in 4 of 7. A finer k-mesh changed 14 cases' energies by 0.003 eV on average (0.4% of their mean size), and by at most 0.01.", "Molecules and crystals passed our check of the changes between like cases, against measured or tabulated enthalpies, which include the vibrations that these energies lack. r²SCAN+rVV10's mean errors, with their shares of the enthalpies' mean size, were 0.17 eV (5%) for 19 sublimations of halides, 0.10 eV (9%) for 13 gaseous dimers and adducts, 0.31 eV (33%) for 9 gas reactions that each exchange two to four F for Cl (half of it from InF₃ alone) and 0.33 eV (35%) for 4 reactions that form gaseous acetylacetonates. In the first two groups its values mostly lie above the enthalpies. On r²SCAN+rVV10's structures the four shares were 4, 8, 50 and 52% in HSE06-D3(BJ); 11, 10, 39 and 46% in rev-vdW-DF2; 43, 42, 41 and 53% in RPBE; 4, 5, 35 and 24% in ωB97M-V.", "Energies are electronic ones, extrapolated to no smearing, with no zero-point, thermal or entropy terms and no spin–orbit coupling. They hold for this slab and coverage, and the slab's size wasn't varied for this case."], "doubts": ["Some of these results are doubtful; see the notes after them."], "reacting_bonds": {"site_and_mechanism": "Al goes to a bridging F of the same Zn atom", "bonds_to_form": ["C154–Zn145", "Al148–F131"], "bonds_to_break": ["Al148–C154"], "bonds_free_to_break_or_stay": ["F131–Zn24", "F131–Zn26", "F131–Zn145"]}, "outcome": "One saddle was found on the path. This path's largest rise is from the path's end to the products apart. Off this path, a larger rise is the leaving molecule's desorption (with any later settling of the surface), after the exchange, from the most strongly bound state that a separate search found.", "values": [{"quantity": "barrier", "definition": "The energy of the saddle less that of the path's start.", "eV": {"r²SCAN+rVV10": 0.42, "HSE06-D3(BJ)": 0.39, "rev-vdW-DF2": 0.26, "RPBE": 0.2, "ωB97M-V": 0.33}, "agreement": "The slab's 4 methods with dispersion span 0.16 eV, or 38% of r²SCAN+rVV10's value.", "zero_point_term_to_add_eV": {"r²SCAN+rVV10": -0.01}}, {"quantity": "saddle's energy from the gas", "definition": "The energy of the saddle less that of the reactants apart. It's negative where the saddle lies below the gas's level.", "eV": {"r²SCAN+rVV10": -2.0, "HSE06-D3(BJ)": -1.93, "rev-vdW-DF2": -1.83, "RPBE": -0.91, "ωB97M-V": -1.95}, "agreement": "The slab's 4 methods with dispersion agree on the sign, and span 0.17 eV, or 8% of r²SCAN+rVV10's value. RPBE, without dispersion, has the same sign as r²SCAN+rVV10."}, {"quantity": "reverse barrier", "definition": "The energy of the saddle less that of the path's end.", "eV": {"r²SCAN+rVV10": 0.76, "HSE06-D3(BJ)": 0.83, "rev-vdW-DF2": 0.83, "RPBE": 0.97, "ωB97M-V": 0.73}, "agreement": "The slab's 4 methods with dispersion span 0.10 eV, or 13% of r²SCAN+rVV10's value.", "zero_point_term_to_add_eV": {"r²SCAN+rVV10": -0.02}}, {"quantity": "largest rise", "definition": "Each method's own largest rise from one state to a later one, between the reactants and the products, among the path's states that it calculated. In r²SCAN+rVV10 it's from the path's end to the products apart.", "eV": {"r²SCAN+rVV10": 2.17, "HSE06-D3(BJ)": 1.97, "rev-vdW-DF2": 1.67, "RPBE": 0.53, "ωB97M-V": 2.04}, "agreement": "The slab's 4 methods with dispersion span 0.50 eV, or 23% of r²SCAN+rVV10's value."}, {"quantity": "adsorption energy", "definition": "The energy of the path's start less that of the reactants apart. It's negative where the gas binds. That state is a chemically bound adduct, with Al148–F131 formed. Only places near the reacting sites were searched.", "eV": {"r²SCAN+rVV10": -2.43, "HSE06-D3(BJ)": -2.32, "rev-vdW-DF2": -2.09, "RPBE": -1.1, "ωB97M-V": -2.28}, "agreement": "The slab's 4 methods with dispersion agree on the sign, and span 0.34 eV, or 14% of r²SCAN+rVV10's value. RPBE, without dispersion, has the same sign as r²SCAN+rVV10."}, {"quantity": "reaction energy", "definition": "The energy of the products apart less that of the reactants apart. It's negative where the step releases energy. The surface after was relaxed from this path's end, and may not be in its lowest form.", "eV": {"r²SCAN+rVV10": -0.6, "HSE06-D3(BJ)": -0.78, "rev-vdW-DF2": -0.98, "RPBE": -1.36, "ωB97M-V": -0.65}, "agreement": "The slab's 4 methods with dispersion agree on the sign, and span 0.38 eV, or 63% of r²SCAN+rVV10's value. RPBE, without dispersion, has the same sign as r²SCAN+rVV10."}, {"quantity": "reaction energy before anything leaves", "definition": "The energy of the path's end less that of the reactants apart.", "eV": {"r²SCAN+rVV10": -2.76, "HSE06-D3(BJ)": -2.75, "rev-vdW-DF2": -2.66, "RPBE": -1.88, "ωB97M-V": -2.69}, "agreement": "The slab's 4 methods with dispersion agree on the sign, and span 0.10 eV, or 4% of r²SCAN+rVV10's value. RPBE, without dispersion, has the same sign as r²SCAN+rVV10."}, {"quantity": "desorption energy of what leaves", "definition": "The energy of the products apart less that of the path's end. It includes the surface's relaxation afterwards, and no barrier to it was searched for.", "eV": {"r²SCAN+rVV10": 2.17, "HSE06-D3(BJ)": 1.97, "rev-vdW-DF2": 1.67, "RPBE": 0.53, "ωB97M-V": 2.04}, "agreement": "The slab's 4 methods with dispersion agree on the sign, and span 0.50 eV, or 23% of r²SCAN+rVV10's value. RPBE, without dispersion, has the same sign as r²SCAN+rVV10."}, {"quantity": "energy of the deepest bound state that a separate search found", "definition": "From the reactants apart. The potential proposed it, and DFT relaxed it. The way into it wasn't calculated. In it the exchange is done, and the molecule that is to leave is still adsorbed. It has the bonds Zn43–F146 2.01, Zn44–Cl149 2.37, F131–Al148 1.73, Zn145–C154 1.93, F146–Al148 1.72, Al148–Cl149 2.21 and Al148–C150 1.92 Å. Zn145 has moved 2.4 Å.", "eV": {"r²SCAN+rVV10": -3.38, "HSE06-D3(BJ)": -3.4, "rev-vdW-DF2": -3.25, "RPBE": -2.58, "ωB97M-V": -3.32}, "agreement": "The slab's 4 methods with dispersion agree on the sign, and span 0.15 eV, or 4% of r²SCAN+rVV10's value. RPBE, without dispersion, has the same sign as r²SCAN+rVV10."}, {"quantity": "rise from that state", "definition": "The energy of the leaving gas and the surface after the step, less that state's. It is the leaving molecule's desorption (with any later settling of the surface), after the exchange, from the most strongly bound state that a separate search found. It matters only if the molecule reaches that state. The other values count from the path's own states.", "eV": {"r²SCAN+rVV10": 2.78, "HSE06-D3(BJ)": 2.62, "rev-vdW-DF2": 2.26, "RPBE": 1.22, "ωB97M-V": 2.67}, "agreement": "The slab's 4 methods with dispersion span 0.52 eV, or 19% of r²SCAN+rVV10's value."}], "rate_constants": {"about": "log₁₀ of rates in s⁻¹ over one saddle at one site, by harmonic transition-state theory. Each takes its method's energies, and r²SCAN+rVV10's quantum vibrations of the atoms that the zero-point terms cover, with those under 50 cm⁻¹ raised to that. The spread is that of the methods with dispersion. It isn't the whole error, since tunnelling, other paths, anharmonic motion and the other atoms' entropy are left out. None is given where a barrier is too low for the theory, or from a molecule that the method binds by under 3kT. They haven't been checked against measurements, and aren't rates of growth or etching.", "tables": [{"of": "From the path's start over the saddle. The molecule can desorb instead, so this doesn't rank gases by how readily they react. The products lie above this saddle, so the whole step can be far slower.", "rates": [{"celsius": 150, "log10_per_second": {"r²SCAN+rVV10": 7.9, "HSE06-D3(BJ)": 8.2, "rev-vdW-DF2": 9.8, "RPBE": 10.6, "ωB97M-V": 9.0}, "spread_in_decades": 1.9}, {"celsius": 250, "log10_per_second": {"r²SCAN+rVV10": 8.8, "HSE06-D3(BJ)": 9.1, "rev-vdW-DF2": 10.4, "RPBE": 11.0, "ωB97M-V": 9.7}, "spread_in_decades": 1.6}, {"celsius": 350, "log10_per_second": {"r²SCAN+rVV10": 9.5, "HSE06-D3(BJ)": 9.7, "rev-vdW-DF2": 10.8, "RPBE": 11.3, "ωB97M-V": 10.3}, "spread_in_decades": 1.3}]}, {"of": "Backwards from the path's end over the saddle. The molecule can desorb instead, so this doesn't rank gases by how readily they react.", "rates": [{"celsius": 150, "log10_per_second": {"r²SCAN+rVV10": 3.4, "HSE06-D3(BJ)": 2.6, "rev-vdW-DF2": 2.6, "RPBE": 0.8, "ωB97M-V": 3.7}, "spread_in_decades": 1.1}, {"celsius": 250, "log10_per_second": {"r²SCAN+rVV10": 5.1, "HSE06-D3(BJ)": 4.4, "rev-vdW-DF2": 4.4, "RPBE": 3.0, "ωB97M-V": 5.3}, "spread_in_decades": 0.9}, {"celsius": 350, "log10_per_second": {"r²SCAN+rVV10": 6.2, "HSE06-D3(BJ)": 5.7, "rev-vdW-DF2": 5.7, "RPBE": 4.5, "ωB97M-V": 6.5}, "spread_in_decades": 0.8}]}]}, "notes": ["In the potential, 7 of the 21 paths that were found reached the product with no saddle.", "The bond Al148–F131 is already made at the path's start, so the reagent is chemically bound there, and any barrier to that bond's forming is unknown.", "DFT's first path had no barrier, and ended on the surface, before anything left, at -2.54 eV from the reactants apart in r²SCAN+rVV10. It then tried the proposed paths whose products the potential put lower. This record gives the second path. The first's reaction energy is +0.19 eV."], "states": {"about": "All of these are r²SCAN+rVV10's, unless a key names another method. An atom's number is its place in the cell, and a bonded neighbour is any atom within about 1.3 times the sum of the covalent radii, which at a saddle can be a mere contact. Energies count from the surface before the step, with any arriving gas far away. An imaginary wavenumber is from DFT's curvature along a direction that the optimiser's model gave, so its size is a lower limit. Stiff vibrations are the harmonic ones above 1300 cm⁻¹, of the atoms around the reacting bonds alone. A slab's gap and edges are those of the whole thin slab at its k-points, surface states and underside included, so they aren't the material's own. Where a molecule has no bound empty level, its LUMO is a state of its box. The dipole is the whole cell's, and is positive where its positive end is on top.", "in_order": [{"state": "the surface before the step", "is": "a minimum", "lengths_Å": {"F131–Zn24": 2.07, "F131–Zn26": 2.09, "F131–Zn145": 2.05}, "bonded_neighbours_Å": {"Zn24": "F98 1.97, F101 1.97, F99 2.01, F131 2.07, F130 2.07, F100 2.08", "Zn26": "F132 1.91, F103 2.01, F101 2.08, F102 2.09, F131 2.09, F116 2.14", "F131": "Zn145 2.05, Zn24 2.07, Zn26 2.09", "Zn145": "F146 1.90, F147 1.90, F131 2.05, F130 2.05, F100 2.15"}, "bader_charges_e": {"Zn24": 1.51, "Zn26": 1.53, "F131": -0.76, "Zn145": 1.5}, "gap_eV": {"r²SCAN+rVV10": 3.8, "HSE06-D3(BJ)": 5.57}, "band_edges_from_the_vacuum_eV": {"r²SCAN+rVV10": {"highest_filled": -8.2, "lowest_empty": -4.39}, "HSE06-D3(BJ)": {"highest_filled": -9.48, "lowest_empty": -3.91}}, "dipole_e_Å": 0.12}, {"state": "the arriving gas", "is": "a molecule of AlC₂H₆Cl", "lengths_Å": {"Al148–C154": 1.94}, "stiff_vibrations_per_cm": [1443, 1443, 3023, 3087, 3108], "bonded_neighbours_Å": {"Al148": "C154 1.94, C150 1.94, Cl149 2.11", "C154": "H155 1.09, H156 1.09, H157 1.09, Al148 1.94"}, "bader_charges_e": {"Al148": 2.36, "C154": -0.77}, "homo_lumo_gap_eV": {"r²SCAN+rVV10": 5.82, "HSE06-D3(BJ)": 6.49}}, {"state": "the path's start", "is": "a minimum", "energy_eV": -2.43, "lengths_Å": {"C154–Zn145": 2.11, "Al148–F131": 1.75, "Al148–C154": 2.08, "F131–Zn24": 2.3, "F131–Zn26": 2.2, "F131–Zn145": 2.55}, "stiff_vibrations_per_cm": [1439, 1442, 2959, 2988, 3110], "bonded_neighbours_Å": {"Zn24": "F98 1.97, F101 1.97, F99 1.97, F100 1.98, F130 2.04, F131 2.30", "Zn26": "F132 1.93, F103 1.99, F116 2.01, F102 2.03, F101 2.03, F131 2.20", "F131": "Al148 1.75, Zn26 2.20, Zn24 2.30", "Zn145": "F146 1.89, F147 1.93, F130 2.11, C154 2.11", "Al148": "F131 1.75, C150 1.92, C154 2.08, Cl149 2.24", "C154": "H155 1.09, H156 1.10, H157 1.10, Al148 2.08, Zn145 2.11"}, "bader_charges_e": {"Zn24": 1.52, "Zn26": 1.53, "F131": -0.88, "Zn145": 1.37, "Al148": 2.45, "C154": -0.77, "sum over the atoms from the gas": 0.34}, "gap_eV": {"r²SCAN+rVV10": 3.59, "HSE06-D3(BJ)": 4.7}, "dipole_e_Å": 0.55, "other_bonds_since_the_reactants": "Zn27–Cl149 formed"}, {"state": "the saddle", "is": "a saddle", "energy_eV": -2.0, "lengths_Å": {"C154–Zn145": 1.96, "Al148–F131": 1.72, "Al148–C154": 2.52, "F131–Zn24": 2.3, "F131–Zn26": 2.16, "F131–Zn145": 2.72}, "angles_deg": {"Al148–C154–Zn145": 90, "F131–Zn145–C154": 79, "C154–Al148–F131": 90, "Zn24–F131–Al148": 147, "Zn26–F131–Al148": 110, "Zn145–F131–Al148": 89}, "imaginary_wavenumber_per_cm": 178, "stiff_vibrations_per_cm": [1427, 1493, 2931, 3033, 3133], "bonded_neighbours_Å": {"Zn24": "F130 1.97, F100 1.97, F98 1.98, F101 2.00, F99 2.01, F131 2.30", "Zn26": "F116 1.97, F103 1.98, F101 1.99, F132 1.99, F102 2.03, F131 2.16", "F131": "Al148 1.72, Zn26 2.16, Zn24 2.30", "Zn145": "F146 1.88, F147 1.96, C154 1.96", "Al148": "F131 1.72, C150 1.92, C154 2.52, Cl149 2.20", "C154": "H155 1.09, H156 1.10, H157 1.11, Zn145 1.96, Al148 2.52"}, "bader_charges_e": {"Zn24": 1.52, "Zn26": 1.52, "F131": -0.88, "Zn145": 1.24, "Al148": 2.45, "C154": -0.48}, "gap_eV": {"r²SCAN+rVV10": 3.53, "HSE06-D3(BJ)": 4.7}, "dipole_e_Å": 0.48, "other_bonds_since_the_reactants": "Zn27–Cl149 formed, and F100–Zn145 parted"}, {"state": "the path's end", "is": "a minimum", "energy_eV": -2.76, "lengths_Å": {"C154–Zn145": 1.92, "Al148–F131": 1.75, "Al148–C154": 3.88, "F131–Zn24": 2.23, "F131–Zn26": 2.25, "F131–Zn145": 3.15}, "stiff_vibrations_per_cm": [1449, 1457, 3033, 3106, 3128], "bonded_neighbours_Å": {"Zn24": "F130 1.93, F100 1.97, F99 2.02, F98 2.03, F101 2.04, F131 2.23", "Zn26": "F101 1.95, F103 1.96, F116 1.97, F102 2.00, F132 2.12, F131 2.25", "F131": "Al148 1.75, Zn24 2.23, Zn26 2.25", "Zn145": "F146 1.91, F147 1.96, C154 1.92", "Al148": "F131 1.75, F132 1.75, C150 1.92, Cl149 2.22", "C154": "H155 1.09, H156 1.09, H157 1.09, Zn145 1.92"}, "bader_charges_e": {"Zn24": 1.53, "Zn26": 1.52, "F131": -0.87, "Zn145": 1.13, "Al148": 2.49, "C154": -0.32}, "gap_eV": {"r²SCAN+rVV10": 2.51, "HSE06-D3(BJ)": 3.54}, "dipole_e_Å": 0.1, "other_bonds_since_the_reactants": "Zn27–Cl149 and F132–Al148 formed, and Zn34–F132, F100–Zn145 and F130–Zn145 parted"}, {"state": "the surface after the step", "is": "a minimum", "lengths_Å": {"C154–Zn145": 1.91}, "stiff_vibrations_per_cm": [1450, 1456, 3036, 3126, 3132], "bonded_neighbours_Å": {"Zn24": "F147 1.95, F100 2.04, F130 2.04, F98 2.05, F101 2.05, F99 2.07", "Zn26": "F132 1.92, F147 1.96, F103 2.07, F102 2.09, F101 2.11, F116 2.13", "Zn145": "F146 1.87, F130 2.05, C154 1.91", "C154": "H155 1.09, H157 1.09, H156 1.09, Zn145 1.91"}, "bader_charges_e": {"Zn24": 1.52, "Zn26": 1.52, "Zn145": 1.09, "C154": -0.33}, "gap_eV": {"r²SCAN+rVV10": 3.08, "HSE06-D3(BJ)": 4.09}, "band_edges_from_the_vacuum_eV": {"r²SCAN+rVV10": {"highest_filled": -7.38, "lowest_empty": -4.31}, "HSE06-D3(BJ)": {"highest_filled": -7.95, "lowest_empty": -3.86}}, "dipole_e_Å": 0.19, "other_bonds_since_the_reactants": "Zn24–F147 and Zn26–F147 formed, and Zn44–F147, F100–Zn145 and Zn145–F147 parted"}, {"state": "the leaving gas", "is": "a molecule of AlCH₃ClF", "lengths_Å": {"Al148–F131": 1.64}, "bonded_neighbours_Å": {"F131": "Al148 1.64", "Al148": "F131 1.64, C150 1.92, Cl149 2.09"}, "bader_charges_e": {"F131": -0.89, "Al148": 2.44}, "homo_lumo_gap_eV": {"r²SCAN+rVV10": 6.89, "HSE06-D3(BJ)": 7.41}}]}, "structures": {"about": "Positions in Å of the reacting groups and the atoms that hold them, with the vacuum along +z. The minima and saddles are r²SCAN+rVV10's. The slab is periodic in its plane, so two bonded atoms may be printed a cell apart.", "the path's start": "Zn24 13.33 7.73 13.48; Zn26 13.26 11.07 13.76; Zn27 16.55 9.35 14.03; F98 13.42 6.05 12.47; F99 15.27 7.73 13.80; F100 11.36 7.79 13.71; F101 13.36 9.46 12.53; F102 15.28 10.96 13.99; F103 11.27 11.00 13.78; F116 13.38 12.63 12.49; F130 13.16 6.43 15.04; F131 13.32 9.35 15.12; F132 13.20 12.48 15.08; Zn145 11.76 7.59 16.10; F146 10.42 6.28 15.84; F147 10.65 9.15 15.84; Al148 13.88 9.36 16.79; Cl149 16.06 9.02 16.42; C150 13.53 10.94 17.83; H151 12.46 11.14 17.87; H152 13.89 10.83 18.86; H153 14.01 11.82 17.40; C154 13.05 7.72 17.76; H155 12.54 8.14 18.63; H156 12.78 6.66 17.70; H157 14.11 7.58 18.05", "the saddle": "Zn24 13.29 7.69 13.63; Zn26 13.23 11.02 13.53; Zn27 16.52 9.39 13.98; F98 13.44 6.07 12.49; F99 15.26 7.78 14.00; F100 11.32 7.82 13.67; F101 13.36 9.33 12.49; F102 15.25 10.97 13.66; F103 11.26 11.02 13.72; F116 13.32 12.70 12.51; F130 13.12 6.36 15.07; F131 13.21 9.49 15.05; F132 13.38 12.19 15.13; Zn145 11.63 7.73 16.40; F146 10.38 6.42 15.87; F147 10.54 9.25 15.82; Al148 13.69 10.16 16.57; Cl149 15.88 9.96 16.40; C150 12.84 11.22 17.92; H151 11.76 11.10 17.84; H152 13.15 10.93 18.93; H153 13.08 12.28 17.78; C154 13.07 7.99 17.70; H155 12.80 8.50 18.63; H156 13.26 6.94 17.95; H157 14.11 8.27 17.43", "the path's end": "Zn24 13.25 7.67 13.79; Zn26 13.23 10.93 13.55; Zn27 16.54 9.38 13.99; F98 13.43 6.10 12.51; F99 15.26 7.76 14.01; F100 11.29 7.78 13.64; F101 13.33 9.27 12.54; F102 15.22 10.96 13.62; F103 11.30 11.03 13.88; F116 13.27 12.66 12.61; F130 13.10 6.27 15.11; F131 13.29 9.40 15.20; F132 13.58 11.90 15.40; Zn145 11.28 7.53 16.73; F146 10.12 6.32 15.82; F147 10.49 9.11 15.86; Al148 13.90 10.51 16.41; Cl149 16.06 9.99 16.31; C150 13.16 10.69 18.17; H151 12.08 10.51 18.15; H152 13.60 10.01 18.89; H153 13.31 11.71 18.53; C154 12.55 7.31 18.15; H155 12.28 7.86 19.05; H156 12.61 6.24 18.39; H157 13.54 7.63 17.83", "the deeper bound state": "Zn24 13.23 7.80 13.61; Zn26 13.27 10.93 14.01; Zn43 9.96 6.23 13.92; Zn44 9.93 9.37 13.97; F98 13.37 6.14 12.52; F99 15.30 7.80 13.89; F100 11.25 7.81 13.71; F101 13.38 9.47 12.53; F102 15.34 10.89 14.15; F103 11.25 10.96 13.85; F116 13.39 12.50 12.57; F130 13.29 6.39 15.10; F131 12.23 7.59 17.33; F132 13.23 12.46 15.16; Zn145 13.99 7.76 16.46; F146 10.24 6.38 15.90; F147 13.26 9.19 15.12; Al148 10.51 7.48 17.19; Cl149 9.98 9.46 16.34; C150 9.60 7.07 18.83; H151 9.93 6.11 19.24; H152 9.77 7.83 19.59; H153 8.52 6.99 18.67; C154 15.84 7.94 16.99; H155 15.95 7.99 18.08; H156 16.45 7.10 16.64; H157 16.26 8.86 16.59"}, "notes_on_the_results": {"doubts": ["By the surface after the step, Zn145 has lost 2 further bonds and risen 1.0 Å. So this path also pulls that atom from its site, and says little about the step at a more open one."]}, "run_times": ["search for a molecule's low forms with the learned potential OrbMol-v2, 2 runs (7 to 10 atoms): 16 to 21 s each on 8 vCPUs (AMD EPYC).", "search for the step's paths with the learned potential PET-MAD and D3(BJ) (157 atoms): 5,995 s on 16 vCPUs (Intel Xeon).", "r²SCAN+rVV10 relaxation, with the learned potential PET-MAD choosing the steps, 17 runs (147 to 157 atoms): 53 to 1,052 s each on 16 vCPUs (AMD EPYC, Intel Xeon).", "r²SCAN+rVV10 single point, with a search for lower electronic states, 22 runs (147 to 157 atoms): 62 to 412 s each on 16 vCPUs (AMD EPYC, AMD EPYC 9755, Intel Xeon).", "r²SCAN+rVV10 relaxation of a molecule in the DFT code, with the learned potential PET-MAD choosing the steps, 4 runs (7 to 10 atoms): 18 to 37 s each on 8 vCPUs (AMD EPYC, Intel Xeon).", "r²SCAN+rVV10 single point of a molecule in the DFT code, with a search for lower electronic states, 6 runs (7 to 10 atoms): 25 to 54 s each on 8 vCPUs (AMD EPYC, AMD EPYC 9755).", "r²SCAN+rVV10 search for saddles and their ends in the DFT code, with the learned potential PET-MAD choosing the steps, 2 runs (157 atoms): 1,281 to 1,647 s each on 16 vCPUs (AMD EPYC, Intel Xeon).", "rev-vdW-DF2 single point of a molecule in the DFT code, with a search for lower electronic states, 5 runs (7 to 10 atoms): 18 to 37 s each on 8 vCPUs (AMD EPYC, AMD EPYC 9755).", "RPBE single point of a molecule in the DFT code, with a search for lower electronic states, 5 runs (7 to 10 atoms): 11 to 24 s each on 8 vCPUs (AMD EPYC, AMD EPYC 9755, Intel Xeon).", "HSE06-D3(BJ) single point of a molecule in the DFT code, with a search for lower electronic states, 5 runs (7 to 10 atoms): 32 to 43 s each on 8 vCPUs (AMD EPYC, AMD EPYC 9755).", "ωB97M-V single point of a molecule in the DFT code, with a search for lower electronic states, 3 runs (7 to 10 atoms): 50 to 103 s each on 8 vCPUs (AMD EPYC, AMD EPYC 9755).", "rev-vdW-DF2 single point, with a search for lower electronic states, 5 runs (147 to 157 atoms): 41 to 316 s each on 16 vCPUs (AMD EPYC, Intel Xeon).", "RPBE single point, with a search for lower electronic states, 5 runs (147 to 157 atoms): 43 to 70 s each on 16 vCPUs (AMD EPYC).", "HSE06-D3(BJ) single point, with a search for lower electronic states, 3 runs (147 to 157 atoms): 15 to 22 s each on one H100.", "ωB97M-V single point, with a search for lower electronic states, 3 runs (147 to 157 atoms): 35 to 48 s each on one H100.", "rev-vdW-DF2 single points on 3 structures in the DFT code, with a search for lower electronic states (157 atoms): 205 s on 16 vCPUs (AMD EPYC).", "RPBE single points on 3 structures in the DFT code, with a search for lower electronic states (157 atoms): 483 s on 16 vCPUs (Intel Xeon).", "HSE06-D3(BJ) single points on 3 structures in the DFT code, with a search for lower electronic states (157 atoms): 64 s on one H100.", "ωB97M-V single points on 3 structures in the DFT code, with a search for lower electronic states (157 atoms): 158 s on one H100.", "r²SCAN+rVV10 force constants by finite differences in the DFT code, 9 runs (147 to 157 atoms): 427 to 2,686 s each on 16 vCPUs (AMD EPYC, Intel Xeon, Intel Xeon 6975P-C).", "r²SCAN+rVV10 force constants by finite differences in the DFT code, 4 runs (7 to 10 atoms): 108 to 320 s each on 8 vCPUs (AMD EPYC, AMD EPYC 9755, Intel Xeon).", "rev-vdW-DF2 single points on 4 structures in the DFT code, with a search for lower electronic states (157 atoms): 254 s on 16 vCPUs (AMD EPYC).", "RPBE single points on 4 structures in the DFT code, with a search for lower electronic states (157 atoms): 403 s on 16 vCPUs (AMD EPYC 9755).", "HSE06-D3(BJ) single points on 4 structures in the DFT code, with a search for lower electronic states (157 atoms): 98 s on one H100.", "ωB97M-V single points on 4 structures in the DFT code, with a search for lower electronic states (157 atoms): 209 s on one H100.", "search for bound states with the learned potential PET-MAD and D3(BJ) (157 atoms): 277 s on 16 vCPUs (Intel Xeon).", "HSE06-D3(BJ) single point, with a search for lower electronic states, 2 runs (147 to 150 atoms): 349 to 695 s each on 16 vCPUs (Intel Xeon).", "ωB97M-V single point, with a search for lower electronic states, 2 runs (147 to 150 atoms): 1,938 to 3,091 s each on 16 vCPUs (Intel Xeon).", "search for low forms with the learned potential PET-MAD and D3(BJ) (150 atoms): 1,142 s on 16 vCPUs (Intel Xeon).", "r²SCAN+rVV10 relaxation of a molecule in the DFT code, with the learned potential OrbMol-v2 choosing the steps, 2 runs (7 to 10 atoms): 19 to 20 s each on 16 vCPUs (AMD EPYC).", "a run of the DFT code that needed more memory, 2 runs (7 to 10 atoms): 33 to 47 s each on 8 vCPUs (AMD EPYC).", "ωB97M-V single point of a molecule in the DFT code, with a search for lower electronic states, 2 runs (7 to 10 atoms): 16 to 17 s each on one H200."]}